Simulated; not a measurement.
{"formula": "Fe2ZrI8", "space_group": "C2/m", "property": "band gap", "method": {"name": "HSE06, without phonons or spin–orbit coupling, but for the values that name the coupling", "program": "dft", "known_error": "In our tests on 44 magnetic insulators of 3d metals, HSE06 missed the measured gap, mostly an edge of absorption, by 0.7 eV on average, and was usually too wide."}, "notes": ["Whether the gap is direct is judged in the zone of the magnetic cell, which is twice as large as the crystal's primitive cell and folds its bands.", "That is with the moments along c, and is only an estimate, since a magnet's band edges may be other states in the two methods.", "The remaining notes are on the crystal's structure and ground state.", "r²SCAN+U+rVV10 can choose the wrong magnetic order, or give one to a crystal that really has none."], "caution": "The crystal's structure or ground state is in some doubt; see the notes after the results.", "values": {"band_gap_eV": 2.34, "gap_type": "indirect", "least_direct_gap_eV": 2.4, "band_gap_with_spin_orbit_eV": 2.07, "sizes_of_the_largest_moments_within_atomic_spheres_μB": {"Fe": 3.56}}, "structure": {"cell": {"a": 13.664, "b": 8.541, "c": 10.236, "beta": 134.02}, "sites": [["Fe", "4i", 0.0135, 0, 0.6674], ["Zr", "2a", 0, 0, 0], ["I", "4i", 0.2136, 0, 0.679], ["I", "4i", 0.2794, 0, 0.3114], ["I", "8j", 0.0385, 0.2493, 0.8425]], "relaxed_in": "r²SCAN+U+rVV10 (U = 2.5 eV on Fe)", "starting_structure": "a calculated one from the Alexandria database"}, "ground_state": {"method": "r²SCAN+U+rVV10", "program": "dft", "energy_above_hull_meV_per_atom": 51, "band_gap_eV": 1.77, "band_gap_with_spin_orbit_eV": 1.5, "magnetic_order": "antiferromagnetic"}, "notes_on_the_results": {"notes": ["The gap with spin–orbit coupling is HSE06's, less the 0.27 eV that the coupling takes from the gap in r²SCAN+U+rVV10 on this structure.", "The remaining notes are on the crystal's structure and ground state.", "The crystal's relaxation moved far from the starting structure.", "The ground state's band edges weren't searched for again with spin–orbit coupling, so its gap with that may be too wide."]}, "run_times": {"this_property": ["HSE06 single point with band energies (22 atoms, 9 k-points, bands at 5 k-points, spin-polarised): 78 s on 32 vCPUs (Intel Xeon)."]}}